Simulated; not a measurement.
{"film": "amorphous InGaZnO₄ (cooled at 3 K/ps)", "defect": "one H in an oxygen vacancy", "method": "Plane-wave PAW DFT in VASP 6.6.1, with the potentials In_d, Ga_d_GW, Zn, O and H, at 450 eV, in a periodic amorphous cell of about 72 metal atoms, made self-consistent at the one k-point (¼, ¼, ¼). Each run begins with a rough one in PBEsol, which in a charged cell gives a BRMIX warning, as it starts from neutral atoms. Every run is a single point at a structure that r²SCAN relaxed in our DFT code, in a cell that a learned potential had quenched. A defect's structure is a minimum from a search about one site. It needn't be the lowest there, nor its charge the stable one. The cell has one defect for about 100 O, and a uniform background cancels any charge. Its O are matched to the perfect film's by the least movement, which also names any vacant site, and a distance from the defect is from the nearest of that site and its H. r²SCAN and LAK are meta-GGAs, and HSE06 is a screened hybrid. A shift is a core electron's binding energy, as XPS sees it, less its element's mean in the perfect cell. An initial-state shift has no hole, and is that of the depth of r²SCAN's 1s level, for the metals too. A shift with the hole comes from the cost in total energy of taking an electron from one atom's O 1s, In 3d, Ga 2p or Zn 2p shell and out of the cell, while the valence electrons relax, without spin, and the atoms and the other core electrons are held. That cost less the 1s level's depth is set against its mean over eight O, or two atoms of that metal, drawn at random from the perfect cell, and the difference is added to the initial-state shift. A defect's cell is aligned with the perfect one on the levels of the half of the atoms that lie furthest from the defect. The atoms described are any hydroxyl's O, the nearest metal to any H on metal and, where electrons are trapped, the nearby metal or pair of metals whose spheres gain most s electrons in r²SCAN. Beside an H, those must also match the metals that hold the electrons in our DFT code. If that leaves no O or no metal, the most changed one is added, which is that within 4 Å whose 1s level the defect moves most, up or down. In, Ga and Zn count as bonded to O within 2.65, 2.35 and 2.5 Å, and to H within 2.45, 2.2 and 2.25, and H to O within 1.3.", "film's_making": "The film is modelled by 8 cubic, periodic and stoichiometric cells of 168 atoms, with no surface and no hydrogen of their own. A learned potential cooled each from a melt, at 3 K/ps from 1,900 to 700 K, at no pressure. r²SCAN relaxed the cells to zero pressure, though a cube keeps a shear stress of about 1 GPa, and aged them: it put a vacancy (neutral, and +2) or a proton at each O, or a hydride beside each metal atom, relaxed, undid that and relaxed again, and kept any form that was over 0.04 eV lower with no O–O or metal–metal bond. A wider search can still find lower ones. A sputtered or ALD film isn't made so, and its structure may differ.", "known_errors": "An initial-state shift can have the wrong sign beside a defect: in our first 450 or so defects, r²SCAN's hole added 0.4 to 1.0 eV at a hydroxyl, and took 0.3 to 1.0 eV from a metal with trapped electrons, 0.2 ± 0.1 from a hydride's metal and 0.1 ± 0.2 from an O beside a vacancy. Beside a charged defect that was alone, with no free carriers, the shifts would be roughly 0.2 eV higher for each positive charge and lower for each negative one, which can be 100% of them, and that isn't added. The few drawn atoms leave the zero of the shifts with a hole unsure by about 0.04 eV, or 8% of a shift of 0.5 eV. In five defects' cells, a cutoff of 600 eV or four k-points moved r²SCAN's shifts by at most 0.01 eV, or 2% of their mean size. Between gases, such shifts were within about 5% of those of PySCF with all electrons, though each metal had only two or three gases. No larger cell was tried, and no second code has repeated a film.", "lab_check": "Against hydroxyls' measured O 1s shifts in eight crystalline hydroxides and oxyhydroxides, r²SCAN's were 14% (0.16 eV) off on average, mostly too small, which passes our bar of 25%. LAK's and HSE06's were 12% off. In amorphous InGaZnO₄, ZnGa₂O₄ and ZnAl₂O₄, seven separations of O 1s from a metal's line, less the same in that metal's own oxide, were 92% (0.23 eV) off in r²SCAN, which misses that bar, though the sources themselves scatter by 0.1 to 0.3 eV. The shifts of metal–metal bonds in GaSe and InSe had the right sign and were 33% too small, but are too few for a test. No shift at a vacancy or a hydride was checked.", "series": "XPS shifts: single H atoms in oxygen vacancies in amorphous InGaZnO₄ (cooled at 3 K/ps)", "cell": {"name": "cell 4, site 88", "atoms_with_no_defect": "In24 Ga24 Zn24 O96", "side_Å": 12.76, "film's_density_g/cm³": 5.88}, "charge": "+1", "hydrogen_is": "H on metal", "metals_about_the_vacant_site_in_the_perfect_film": "In2Ga", "atoms_within_4_Å_of_the_defect_or_described_below,_by_their_numbers_in_this_cell,_xyz_in_Å": "the vacant site: -0.12 -0.28 0.03; H 167: 0.00 0.00 0.00; Ga 47: 0.12 1.30 1.01; In 2: -0.11 -0.08 -2.01; In 20: 1.27 -2.22 0.36; O 84: -1.52 1.99 0.63; O 122: 1.52 -1.42 -1.66; O 103: 2.28 -0.69 1.39; O 133: -0.05 -2.09 2.26; O 118: 1.58 1.31 -2.01; O 129: 0.26 1.06 2.82; O 96: 1.47 2.57 0.65; O 99: -2.42 -2.39 0.16; O 152: -1.71 -1.42 -2.58; O 135: -3.32 0.26 -0.47; Ga 33: -2.99 -1.33 -1.29; O 128: -1.51 1.44 -2.71; Zn 62: -2.39 -1.77 2.14; In 4: 1.31 -0.80 3.29; In 19: 3.26 -0.04 -1.78; O 132: 0.35 -3.96 -0.18; Ga 34: 1.46 3.11 -1.65; In 11: -2.90 2.26 -1.13", "atoms": [{"line": "O 1s of atom 103", "is": "the most changed O within 4 Å", "neighbours_(and_how_many_O_each_metal_has)": "In at 2.10 Å (5 O), In at 2.14 Å (6 O), In at 2.15 Å (6 O)", "from_the_defect_Å": 2.76, "in_the_perfect_film": "In at 2.10 Å (6 O), In at 2.13 Å (6 O), In at 2.14 Å (6 O)", "moved_from_there_Å": 0.12, "initial-state_shift_in_r²SCAN_eV": -0.13, "of_which_the_change_from_the_perfect_film_eV": 0.33, "shift_with_the_hole_eV": {"r²SCAN": -0.45, "LAK": -0.43, "HSE06": -0.44}}, {"line": "Ga 2p of atom 47", "is": "the nearest metal to an H on metal", "neighbours": "O at 1.81, 1.83 and 1.89 Å; H at 1.65 Å; nearest metal Zn at 3.04 Å", "from_the_defect_Å": 1.65, "in_the_perfect_film": "O at 1.82, 1.84, 1.84 and 1.93 Å; nearest metal Zn at 3.05 Å", "moved_from_there_Å": 0.06, "initial-state_shift_in_r²SCAN_eV": 0.45, "of_which_the_change_from_the_perfect_film_eV": 0.5, "shift_with_the_hole_eV": {"r²SCAN": 0.28, "LAK": 0.26, "HSE06": 0.29}}], "other_atoms_within_4_Å": {"columns": "the atom (and its neighbours), its distance from the defect in Å, its initial-state shift in r²SCAN, and the change in that from the perfect film, in eV", "rows": ["In 2 (5 O and 1 H, was 6 O) 2.02 0.50 0.36", "In 20 (5 O, was 6 O) 2.41 0.35 0.36", "O 84 (InGa2) 2.58 -0.30 0.15", "O 122 (In4, was In4Zn) 2.61 0.13 0.06", "O 133 (In2GaZn) 2.87 0.19 0.01", "O 118 (In2GaZn) 2.87 0.34 -0.02", "O 129 (In2GaZn) 3.02 0.17 0.11", "O 96 (Ga2Zn, was Ga3Zn) 3.03 0.61 0.05", "O 99 (In2GaZn) 3.12 0.03 0.07", "O 152 (In3Ga) 3.25 0.29 0.08", "O 135 (InGa2) 3.29 0.20 0.07", "Ga 33 (4 O) 3.33 0.10 0.04", "O 128 (In3Zn) 3.42 0.30 0.14", "Zn 62 (5 O) 3.44 0.45 0.06", "In 4 (6 O) 3.61 -0.04 0.08", "In 19 (6 O) 3.72 0.07 0.06", "O 132 (In2Zn) 3.72 -0.41 0.04", "Ga 34 (4 O, was 5 O) 3.81 0.28 -0.04", "In 11 (6 O) 3.85 0.31 0.06"]}, "initial-state_shifts_in_r²SCAN_of_the_cell's_95_O": {"mean_change_from_the_perfect_film_of_the_12_within_4_Å_eV": 0.09, "greatest_eV": {"here": 0.9, "at_the_same_sites_in_the_perfect_film": 0.93}, "number_over_+0.8_eV": {"here": 2, "at_the_same_sites_in_the_perfect_film": 2}}, "rough_addition_to_the_shifts_beside_the_defect_if_it_were_alone,_with_no_background_or_free_carriers,_as_a_point_charge_in_the_film's_calculated_static_permittivity_eV": 0.2, "mean_seconds_for_one_hole_on_16_vCPUs,_with_the_last_two_starting_from_r²SCAN's_orbitals": {"the start in PBEsol": 286, "r²SCAN": 418, "LAK": 460, "HSE06": 2682}, "run_times": ["r²SCAN ground state, with core levels and field gradients, in VASP, 2 runs (168 atoms): 590 to 926 s each on 16 vCPUs (AMD EPYC, Intel Xeon).", "single points with a core hole in r²SCAN, then LAK, then HSE06, in VASP, 2 runs (168 atoms): 3,343 to 4,352 s each on 16 vCPUs (AMD EPYC, Intel Xeon).", "LAK ground state, with core levels and field gradients, in VASP (168 atoms): 687 s on 16 vCPUs (Intel Xeon).", "HSE06 ground state, with core levels and field gradients, in VASP (168 atoms): 3,109 s on 16 vCPUs (AMD EPYC)."]}